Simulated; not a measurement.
{"formula": "RbF", "space_group": "Fm-3m", "property": "relaxed structure and ground state", "method": {"name": "HSEsol", "program": "dft", "in_general": "The crystal is relaxed with density functional theory in a plane-wave PAW code, using HSEsol, a hybrid of PBEsol with a quarter of exact exchange at short range, with spin. DFT starts from a learned potential's guess (PET-MAD or PET-OMat) where that lies near the starting structure, and from the starting structure too where the guess goes far. A few collinear magnetic orders are tried wherever a moment survives, and the relaxation keeps the starting symmetry unless such an order lowers it. All this is at 0 K, for perfectly ordered crystals, without zero-point energy, spin–orbit coupling, a Hubbard U or long-range dispersion forces. Here r²SCAN relaxes each crystal first and searches its magnetic orders. HSEsol then relaxes it again on a coarser k-mesh, and its energy is corrected to the usual mesh by the change that r²SCAN shows between the two. In HSE06, where we tested it, that leaves an error of about 2 meV per atom in an insulator, and up to 20 in a metal. Where both functionals give a crystal no moments and a gap of over 0.15 eV, and r²SCAN shows that the coarser mesh displaces its structure, that is corrected in the same way.", "caveats": ["HSEsol keeps HSE06's screening length, which HSE06's authors chose partly by its agreement with 13 solids' measured band gaps, and this crystal may have been among them."]}, "structure": {"cell": {"a": 5.588}, "sites": [["Rb", "4a", 0, 0, 0], ["F", "4b", 0.5, 0.5, 0.5]], "relaxed_in": "HSEsol", "starting_structure": "a measured one from the Crystallography Open Database", "before_relaxation": {"space_group": "Fm-3m", "cell": {"a": 5.64}, "sites": [["Rb", "4a", 0, 0, 0], ["F", "4b", 0.5, 0.5, 0.5]]}}, "values": {"volume_Å3_per_atom": 21.81, "density_g_per_cm3": 3.98, "formation_energy_eV_per_atom": -2.751, "band_gap_eV": 7.62, "least_direct_gap_eV": 7.8, "magnetic_order": "none"}, "measured": ["Measured at an unlisted temperature: a = 5.640 Å (Wyckoff, Crystal Structures, volume 1, 1963; COD 9008708). The relaxed volume is 2.7% smaller."], "notes_on_the_results": {"notes": ["Relaxed RbF: space group Fm-3m, 2 atoms in the primitive cell, 21.81 Å³ per atom, 3.98 g/cm³", "Neighbours: Rb has 6 F at 2.79 Å [RbF₆ octahedron]. F has 6 Rb at 2.79 Å. The shortest Rb–Rb distance is 3.95 Å.", "Formation energy: −2.751 eV per atom, from bcc Rb (space group Im-3m) and F₂ molecules.", "Magnetism: no moments.", "r²SCAN had relaxed the crystal to 22.38 Å³ per atom.", "Band gap (HSEsol): 7.62 eV, indirect, from X to Γ. The least direct gap is 7.80 eV, at Γ. On this structure r²SCAN's gap is 6.47 eV, and its least direct gap is 6.61 eV."]}, "run_times": {"this_calculation": ["r²SCAN single point, 4 runs (2 atoms): from 1 s (1,024 k-points) to 2 s (6×6×6 k-mesh, spin-polarised) on 4 vCPUs (Intel Xeon), summing to 5 s.", "r²SCAN relaxation (2 atoms, 6×6×6 k-mesh, 4 steps): 2 s on 4 vCPUs (Intel Xeon).", "HSEsol relaxation (2 atoms, 4×4×4 k-mesh, 4 steps): 4 s on 16 vCPUs (Intel Xeon).", "r²SCAN single point with band energies, 2 runs (2 atoms, 6×6×6 k-mesh): 1 s (bands at 68 k-points) and 1 s (bands at 12 k-points) on 4 vCPUs (Intel Xeon).", "HSEsol single point with band energies (2 atoms, 5×5×5 k-mesh, bands at 1 k-point): 3 s on 16 vCPUs (Intel Xeon).", "Together these used 2.5 vCPU-minutes."]}}